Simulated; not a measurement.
{"property": "capture of carriers at a defect's level", "host": "α-quartz SiO₂", "formula": "SiO2", "space_group": "P3_221", "defect": "As on a site of Si next to Zr on a site of Si", "symbol": "As_Si–Zr_Si", "level": "(+1/0)", "series": ["Capture at the levels of As_Si–Zr_Si in α-quartz SiO₂", "Capture at the (+1/0) level of As_Si in α-quartz SiO₂, alone and with a neighbouring defect", "Capture at the (+1/0) level of Zr_Si in α-quartz SiO₂, alone and with a neighbouring defect"], "method": "Every value is calculated by DFT, and not measured, in our plane-wave PAW DFT code. Each is under its method's name: the screened hybrid HSE06; DD-r²SCAN, which is r²SCAN with a share of 1/ε∞ = 0.417 of unscreened exact exchange; the middle-range hybrid HISS; or plain r²SCAN, whose gap is too narrow. The cell has 144 sites, on r²SCAN's lattice, with one mean-value k-point and smooth cutoffs centred on 510 eV (HSE06 and HISS) and 540 eV (DD-r²SCAN and r²SCAN). Each charge's start came from a search of many sites, shapes and spins in r²SCAN and HSE06, on an earlier build. HSE06 relaxed those starts. To find two states that a downhill path joins, one charge's structure is then given the other charge and relaxed. Each method relaxed both states at those spins, and followed each along the line through the minima, with closed shells kept unpolarised. Lower electronic states were searched for at both minima's structures, and not at the other points. The points take a looser SCF tolerance than the default, which moved a test's energy by under 0.2 meV. Where the carrier leaves its orbital on the defect, the difference of the two curves is extended as a straight line. Levels have Kumagai and Oba's correction (Phys. Rev. B 89, 195205), and count from that method's own band edges. The ions beyond the cell are added, as a second vibration that a point charge displaces, to the relaxation energies, Huang–Rhys factors, light, barriers and cross-sections. Cross-sections follow Alkauskas, Yan and Van de Walle (Phys. Rev. B 90, 075202), on each method's anharmonic curves. All take HSE06's electron–phonon coupling with the bands within 26 meV of the edge, uncorrected for the cell's charge, and a point charge's Sommerfeld factor at HSE06's harmonic mean mass. That analysis is by our own code. There is no spin–orbit coupling, dispersion term, vibrational entropy or narrowing of the gap by vibrations.", "lab_check": {"result": "This kind missed most of the marks that were set before it was compared with measurements. Only its levels passed. The figures are HSE06's, mostly for Si, Ge and GaN, and no gate oxide or silicon nitride was checked.", "levels": "Passed in HSE06 and DD-r²SCAN, and missed in the other two. 55 of 57 were found, and missed by 0.13 eV on average (10% of the gap), and by up to 0.67. DD-r²SCAN's missed by 0.13, HISS's by 0.18 and r²SCAN's by 0.28. Differences within a host missed by 0.14 eV, which is 90% of their mean size, though those over 0.2 eV had the right sign in 93% of pairs. The only three in oxides (Ga₂O₃ and ZnO) were all about 0.4 eV too shallow (34 to 71% of their depth). HSE06's gaps of GaN and AlN are 8% too narrow, and the other hybrids' 5 to 16% too wide. Oxides' gaps may be further off.", "relaxation_energies": "Missed. 20 were too large by 0.17 eV on average (53% of the measured mean), as an offset and not a factor, and the other hybrids' were larger still. In GaN about 0.07 eV of that comes from how the measured ones are defined. Changes within a host were good to 28%, and those over 0.1 eV had the right sign in 96% of pairs. Ten phonon energies were 37% too low, largely as they leave out the ions beyond the cell.", "light": "Missed. All 16 energies were too low, by 0.45 eV on average (17%; DD-r²SCAN's missed by 12% and HISS's by 11%) and by up to 1.3 in ZnO, though changes over 0.2 eV within a host all had the right sign. Ten widths in GaN were within 11% on average, but their order was unreliable.", "cross_sections": "Missed badly. 30 of 44 got a value. The 16 that release under three times their relaxation energy were off by a median factor of 10, and by up to 10⁵. The other 14 were off by a median factor of about 6,000, and by up to 10¹⁰ or more, nearly all too low, as were all 7 at attractive centres.", "barriers": "Missed. The cross-sections' own had a value for only 11, which missed by 0.02 eV on average, or as much as their size. Of the 16 classical barriers on the curves, 8 were under 0.1 eV, and the rest were 0.12 to 2.3 eV. So a high barrier or a small cross-section here doesn't show that the real capture is slow."}, "known_error": "A random sample, of 69 levels of 25 defects, was repeated in HSE06 in a cell about twice as large, at one k-point. In gaps over 2 eV the levels moved by 0.3% of the gap on average, the relaxation energies by 1.5% of their mean and the barriers by 5% of theirs. In narrower gaps those were 1.3%, 7% and 27%, the last mostly in a few cases. Cross-sections typically moved under twofold, but at worst by over 10⁵ (in Ge). By the later, fuller set of those repeats, about one in nine distances between the minima, and one in seven Huang–Rhys factors, moved by 10% or more. Searching 26 crossings in all coordinates changed their barriers by about 20% of their mean, and lowered 5 by over 0.1 eV. In a small cell, VASP's HSE06 repeated 172 sums of the two relaxation energies to 0.3% of their mean in the wider gaps, and to 0.5% in the narrower. In one more it ended in another electronic state, and was 55% higher. A barrier that rests on an extended curve is rough. Searching 61 defects again, with three times the random moves, found a lower state at 7 of their 183 stable charges (4%).", "definitions": "Q is the mass-weighted distance along the straight line from the higher charge's minimum (x = 0) to the lower's (x = 1). A charge's relaxation energy is its energy at the other's structure above its own minimum. Its phonon energy is from the cell's curvature along Q about that minimum, and its Huang–Rhys factor counts the phonons in its relaxation. A barrier on the curves is the least classical energy at which the two states meet, with the carrier at its band's edge. Tunnelling or a crossing off the line can make a real activation energy far lower, and a repulsive centre's field adds to it. Marcus's is (released − λ)²/4λ, for the mean relaxation energy λ, where the two are within twofold. A capture is inverted if it releases more than the final charge's relaxation energy. Light's energies are vertical ones, between the level and that band's edge. They're given where they lie in the gap and both charges keep the carrier on the defect, and don't show that it glows. A width is at half height, for a Gaussian. It takes one vibration along the line for all those in the cell, and so is narrower than they would give wherever soft and stiff ones both take part. A cross-section is for direct capture by many phonons alone, into one final structure, and is the coefficient over √(3kT/m), with the density-of-states mass. It leaves out capture through excited or hydrogen-like states, other vibrations, Auger capture and light, so a real one can be far larger. The carrier is taken to be in its band, though many oxides trap holes by themselves. A host's atom between the sites, with an empty site beside it, has sometimes just swung aside by about 1 Å, with its bonds whole. A small v is a vacancy.", "notes_with_values_in_HSE06_unless_they_name_another_method": ["Some of these results are doubtful; see the notes after them."], "band_gap_eV": {"HSE06": 7.82, "DD-r²SCAN": 10.58, "HISS": 8.97, "r²SCAN": 6.61}, "level_above_valence_band_eV": {"HSE06": 4.35, "DD-r²SCAN": 6.14, "HISS": 5.19, "r²SCAN": 3.28}, "distance_between_the_minima_u½Å": {"HSE06": 7.46, "DD-r²SCAN": 7.78, "HISS": 7.78, "r²SCAN": 7.6}, "longest_move_of_an_atom_Å": {"HSE06": 0.74, "DD-r²SCAN": 0.77, "HISS": 0.76, "r²SCAN": 0.74}, "part_of_each_relaxation_energy_from_ions_beyond_the_cell_eV": 0.33, "states": [{"charge": 1, "net_spin_μB": 0, "structure_in_HSE06": "One As lies 0.30 Å from a 4-fold site of Si, with 4 O at 1.65 to 1.67 Å. One Zr lies on a 4-fold site of Si, with 4 O at 1.90 to 2.00 Å. Those two atoms are 3.37 Å apart.", "relaxation_energy_eV": {"HSE06": 3.03, "DD-r²SCAN": 3.43, "HISS": 3.37, "r²SCAN": 2.78}, "phonon_energy_meV": {"HSE06": 23, "DD-r²SCAN": 24, "HISS": 24, "r²SCAN": 23}, "Huang_Rhys_factor": {"HSE06": 120.0, "DD-r²SCAN": 130.0, "HISS": 130.0, "r²SCAN": 110.0}}, {"charge": 0, "net_spin_μB": 1, "structure_in_HSE06": "One As lies 0.53 Å from a 4-fold site of Si, with 4 O at 1.71 to 1.86 Å. One Zr lies 0.31 Å from a 4-fold site of Si, with 5 O at 1.93 to 2.84 Å. Those two atoms are 3.25 Å apart.", "relaxation_energy_eV": {"HSE06": 2.59, "DD-r²SCAN": 3.11, "HISS": 2.95, "r²SCAN": 2.51}, "phonon_energy_meV": {"HSE06": 26, "DD-r²SCAN": 27, "HISS": 27, "r²SCAN": 25}, "Huang_Rhys_factor": {"HSE06": 89.0, "DD-r²SCAN": 110.0, "HISS": 100.0, "r²SCAN": 89.0}}], "electron_capture": {"reaction": "As_Si–Zr_Si(+1) + e⁻ → As_Si–Zr_Si(0)", "centre": "attractive", "energy_released_eV": {"HSE06": 3.48, "DD-r²SCAN": 4.44, "HISS": 3.78, "r²SCAN": 3.33}, "barrier_on_the_curves_eV": {"HSE06": "not found, as the level stops moving", "DD-r²SCAN": "not found, as the level stops moving", "HISS": "not found, as the level stops moving", "r²SCAN": "not found, as the level stops moving"}, "Marcus's_barrier_eV": {"HSE06": 0.04, "DD-r²SCAN": 0.1, "HISS": 0.03, "r²SCAN": 0.04}, "emitted_light_eV": {"HSE06": 0.88, "DD-r²SCAN": 1.33, "HISS": 0.84, "r²SCAN": 0.82}, "absorbed_light_that_frees_the_carrier_eV": {"HSE06": 6.51, "DD-r²SCAN": 7.87, "HISS": 7.15, "r²SCAN": 6.11}, "no_cross_section": "The curves give none."}, "hole_capture": {"reaction": "As_Si–Zr_Si(0) + h⁺ → As_Si–Zr_Si(+1)", "centre": "neutral", "energy_released_eV": {"HSE06": 4.35, "DD-r²SCAN": 6.14, "HISS": 5.19, "r²SCAN": 3.28}, "barrier_on_the_curves_eV": {"r²SCAN": 0.06}, "Marcus's_barrier_eV": {"HSE06": 0.21, "DD-r²SCAN": 0.63, "HISS": 0.33, "r²SCAN": 0.04}, "emitted_light_eV": {"HSE06": 1.31, "DD-r²SCAN": 2.71, "HISS": 1.82, "r²SCAN": 0.5}, "its_width_at_0_K_eV": {"HSE06": 0.65, "DD-r²SCAN": 0.68, "HISS": 0.68}, "absorbed_light_that_frees_the_carrier_eV": {"HSE06": 6.94, "DD-r²SCAN": 9.26, "HISS": 8.14, "r²SCAN": 5.79}, "direct_multiphonon_cross_section_at_300_K_cm²": {"HSE06": 7e-19, "DD-r²SCAN": "under 1e-24", "HISS": 7.3e-21, "r²SCAN": 1.9e-16}, "in_HSE06": {"coupling_eV_per_u½Å": 0.0017, "coupling_taken_at": "As_Si–Zr_Si(+1)", "Sommerfeld_factor_at_300_K": 1.0, "coefficient_at_300_K_cm³_per_s": 4e-12, "cross_section_cm²": {"150 K": 3.2e-19, "450 K": 1.6e-18}, "its_activation_energy_near_300_K_eV": 0.04}}, "agreement_between_methods": {"the_level_lies": {"in the gap's upper half": "HSE06, DD-r²SCAN and HISS", "in the gap's lower half": "r²SCAN"}, "the_electron's_capture_is": {"inverted": "HSE06, DD-r²SCAN, HISS and r²SCAN"}, "the_hole's_capture_is": {"inverted": "HSE06, DD-r²SCAN, HISS and r²SCAN"}, "range_of_λ_among_the_hybrids_as_percent_of_its_mean": 15}, "atoms_in_HSE06": {"orbital_that_takes_the_carrier": "By Löwdin's projections at x = 0.43 and one k-point, which can make like atoms differ, it has 46% on As1 (mostly s), 15% on O4 (mostly p), 14% on O2 (mostly p) and 6% on O3 (mostly p), and 1% on the half of the atoms that is furthest from the defect.", "bonds_and_near_distances_that_change_most_Å_from_+1_to_0": ["O4–Zr1 3.686 → 2.842", "O4–As1 1.669 → 1.863", "O2–As1 1.667 → 1.785", "O3–As1 1.668 → 1.743", "O1–As1 1.649 → 1.714", "O2–Si1 1.682 → 1.623"], "columns": "atom | place at x = 0, in Å from the defect's middle | move to x = 1, in Å | moments at x = 0 and 1, in μB | Bader charges likewise", "nearest_atoms": ["As1 | -0.47 1.28 0.98 | 0.10 0.25 -0.01 | 0.00 0.43 | 3.05 2.39", "Zr1 | 0.47 -1.28 -0.98 | -0.02 0.22 0.19 | 0.00 0.00 | 2.71 2.72", "O1 | -0.67 0.16 -0.21 | 0.00 0.35 -0.15 | 0.00 0.02 | -1.26 -1.27", "O2 | -0.97 2.74 0.35 | -0.57 0.04 0.11 | 0.00 0.18 | -1.40 -1.43", "O4 | 1.12 1.40 1.46 | 0.15 -0.70 -0.18 | 0.00 0.22 | -1.41 -1.43", "O5 | -0.64 -2.65 -1.69 | 0.06 0.20 0.04 | 0.00 0.00 | -1.47 -1.50", "O6 | 1.61 -0.57 -2.35 | 0.03 0.01 0.12 | 0.00 0.00 | -1.48 -1.49", "O7 | 1.62 -1.91 0.42 | -0.04 -0.04 0.08 | 0.00 0.00 | -1.48 -1.50", "Si1 | -1.92 3.15 -0.97 | -0.17 0.05 -0.03 | 0.00 0.02 | 3.34 3.33"]}, "curves_in_HSE06": {"columns": "x | Q in u½Å | the cell's energy in eV above its own minimum, of As_Si–Zr_Si(+1) | of As_Si–Zr_Si(0). Brackets mark a point that the curve leaves out, as one charge's electrons are changing their state there or before it, and a dash one that wasn't obtained.", "points": ["-0.73 | -5.43 | 2.609 | 4.194", "-0.55 | -4.13 | 1.420 | 3.294", "-0.38 | -2.85 | 0.629 | 2.737", "-0.21 | -1.55 | 0.171 | 2.437", "0.00 | 0.00 | 0.000 | 2.261", "0.14 | 1.07 | 0.069 | 2.092", "0.29 | 2.13 | 0.260 | 1.759", "0.43 | 3.20 | 0.558 | 1.286", "0.57 | 4.26 | 0.954 | 0.788", "0.71 | 5.33 | 1.447 | 0.368", "0.86 | 6.40 | 2.031 | 0.095", "1.00 | 7.46 | 2.698 | 0.000", "1.17 | 8.76 | 3.605 | 0.143", "1.36 | 10.14 | 4.641 | 0.593", "1.55 | 11.60 | 5.808 | 1.385", "1.77 | 13.21 | (7.206) | 2.573"]}, "host_crystal": {"primitive_cell_Å": ["4.9192 0.0000 0.0000", "-2.4596 4.2602 0.0000", "0.0000 0.0000 5.4160"], "supercell_matrix": [[-2, 1, 0], [-2, -3, 0], [2, 1, 2]], "nearest_image_Å": 13, "means_over_directions_in_r²SCAN": {"optical_permittivity": 2.4, "static_permittivity": 4.5, "mean_longitudinal_optical_phonon_meV": 124}, "masses_of_one_band_and_valley_in_HSE06": {"electron": {"density_of_states": 0.49, "harmonic_mean": 0.49}, "hole": {"density_of_states": 4.2, "harmonic_mean": 3.0}}}, "notes_on_the_results": {"notes_with_values_in_HSE06_unless_they_name_another_method": ["As_Si–Zr_Si(0) is never the lowest charge (a negative U), by at least 0.33 eV: +1 and -1 are equal at 4.03 eV from the valence band's edge.", "In HSE06, DD-r²SCAN, HISS and r²SCAN the level stops moving along the line before it reaches the conduction band. An excited state, which an extended curve may follow, or other motions could still take it there, so this doesn't show that electrons are captured slowly.", "In HSE06, DD-r²SCAN, HISS and r²SCAN an atom moves by over 0.6 Å, so one straight vibration describes the change only roughly.", "A level that involves a strongly relaxed state can depend on the cell. "]}, "run_times": ["HSE06 relaxation and search for lower electronic states in our DFT code, 3 runs (144 atoms): 17 to 29 s each on one H100.", "HSE06 in our DFT code: both charges' relaxations, the points of both curves, and the searches for lower electronic states (144 atoms): 148 s on one H100.", "HSE06 relaxation of the perfect supercell, and band edges in the primitive cell, in our DFT code (144 atoms): 15 s on one H200.", "HSE06 electron–phonon couplings with the band edges in our DFT code (144 atoms): 112 s on one H100.", "DD-r²SCAN in our DFT code: both charges' relaxations, the points of both curves, and the searches for lower electronic states (144 atoms): 221 s on one H100.", "DD-r²SCAN relaxation of the perfect supercell, and band edges in the primitive cell, in our DFT code (144 atoms): 14 s on one H200.", "HISS in our DFT code: both charges' relaxations, the points of both curves, and the searches for lower electronic states (144 atoms): 236 s on one H100.", "HISS relaxation of the perfect supercell, and band edges in the primitive cell, in our DFT code (144 atoms): 24 s on one H200.", "r²SCAN in our DFT code: both charges' relaxations, the points of both curves, and the searches for lower electronic states (144 atoms): 575 s on 32 vCPUs (Intel Xeon 6975P-C).", "r²SCAN relaxation of the perfect supercell, and band edges in the primitive cell, in our DFT code (144 atoms): 10 s on 32 vCPUs (AMD EPYC)."]}